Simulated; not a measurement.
{"material": "amorphous Al₀.₉Pr₀.₁O₁.₅ on GaN", "family": "amorphous insulators on GaN and silicon carbide", "design": {"channel": "GaN", "host": "Al", "guest": "Pr", "share": 0.1, "nitrogen": 0}, "what": "one periodic stack of amorphous Al₀.₉Pr₀.₁O₁.₅ and GaN(0001), with two interfaces", "formula": "Al45Ga120Pr5H18N120O84", "method": "Quenched from the melt with the learned potential PET-MAD, and partly relaxed in r²SCAN (our DFT code) with the channel's inner planes held. The barriers use this stack's line-up, HSE06 edges for the channel, and dielectric-dependent PBE0 edges for the vibrating glass. The channel is two mirrored halves, whose backs are capped with hydrogen and face each other across a gap.", "check_against_measurements": {"summary": "Barriers for holes were compared with 18 photoemission values from three groups, mostly of simple oxides on GaN. A change of insulator within one group's values was 0.63 eV off, against 1.03 eV for predicting no change, but among the metal oxides alone it was hardly better than predicting no change. Barriers for electrons failed the same check (1.6 eV off, no better than no change), and oxynitrides, the interface's own dipole and the other properties are unchecked.", "properties": {"barrier for holes": {"bar": "missed, with an error in a change of 0.63 eV, where 0.5 was allowed and predicting no change gives 1.03", "least_change_taken_as_resolved": "0.65 eV"}}, "failed": {"barrier for electrons": "an error in a change of 1.63 eV, against a bar of 0.50 and 1.60 for predicting no change"}}, "known_limit": "Against 12 measured cases on GaN and SiC, ten of this method's conduction edges were within about 0.8 eV, as often high as low. MgO's was about 3 eV too low, and that of an oxide of Al and Ti 1.5 eV too high. So a change in the barrier for electrons between insulators was no better than predicting none. Where our DFT code holds a lanthanide's 4f shell in the core, it uses pslibrary's PAW files with an added f projector. That projector was set by agreement with VASP, so a repeat in VASP isn't wholly independent.", "caveats": ["The learned potential treated Pr as La. DFT has Pr with its 4f shell in the core, so the edges leave out any 4f levels.", "By our own rule, a cell is partly crystallised if its cations' strongest Bragg peak is over half a perfect crystal's. Glassy ones have 0.15 to 0.4 of it, and some lie between.", "The hybrid's gaps of these glasses can miss those of real films by about 2 eV either way. Silica's is 9.9 eV against a measured 8.9 (Afanas'ev and Stesmans, 2000), and MgO's barriers on GaN are 2.3 eV for holes and 0.1 for electrons, against a measured 1.2 and 2.8 (Supardan and colleagues, 2019)."], "against_photoemission": "This very pair wasn't compared. In the check's Al₂O₃ on GaN, the insulator's conduction edge over the channel's valence edge is 0.13 eV above the median of 3 series of measurements (whose values span 0.8 eV), and the barrier for holes is within 0.1 eV of the median of 2 series of measurements (whose values span 0.8 eV). This design may miss by another amount.", "quench_ps": 13.8, "partly_crystallised": false, "strongest_bragg_peak_of_the_cations": 0.213, "barriers_ev": {"electrons": 2.676, "holes": 1.158}, "r2scan_gap_at_one_k_point_ev": 2.025, "largest_force_left_ev_angstrom": 0.08, "structure_from_learned_potential": {"lattice_angstrom": [[9.567, 5.524, 0.0], [-9.567, 5.524, 0.0], [0.0, 0.0, 45.622]], "sites_fractional": [["Ga", 0.0032, 0.503, 0.6134], ["Ga", 0.1684, 0.8371, 0.6135], ["Ga", 0.0005, 0.9986, 0.6166], ["Ga", 0.167, 0.3402, 0.6146], ["Ga", 0.34, 0.6702, 0.6148], ["Ga", 0.3379, 0.1697, 0.6113], ["Ga", 0.5009, 0.5045, 0.6132], ["Ga", 0.671, 0.8428, 0.6186], ["Ga", 0.5034, 0.9978, 0.6153], ["Ga", 0.6685, 0.3382, 0.6147], ["Ga", 0.8387, 0.6673, 0.6154], ["Ga", 0.8414, 0.1705, 0.6153], ["N", 0.1725, 0.6713, 0.6017], ["N", 0.3385, 0.0015, 0.6], ["N", 0.1672, 0.1695, 0.6027], ["N", 0.335, 0.503, 0.5997], ["N", 0.5047, 0.8356, 0.6006], ["N", 0.504, 0.3389, 0.5997], ["N", 0.6714, 0.6732, 0.6036], ["N", 0.8369, 0.0017, 0.6015], ["N", 0.6695, 0.169, 0.6032], ["N", 0.8343, 0.5009, 0.6001], ["N", 0.0014, 0.8349, 0.6003], ["N", 0.0023, 0.3369, 0.5993], ["Ga", 0.1678, 0.6672, 0.5582], ["Ga", 0.3343, 0.9995, 0.5575], ["Ga", 0.1654, 0.1667, 0.5585], ["Ga", 0.3331, 0.5003, 0.5575], ["Ga", 0.5012, 0.8335, 0.5582], ["Ga", 0.5012, 0.3346, 0.5572], ["Ga", 0.6681, 0.6689, 0.5591], ["Ga", 0.8334, 0.9996, 0.5588], ["Ga", 0.6673, 0.1669, 0.5588], ["Ga", 0.8334, 0.5003, 0.5577], ["Ga", 0.9998, 0.8337, 0.5579], ["Ga", 0.0, 0.3334, 0.5575], ["N", 0.0, 0.5, 0.544], ["N", 0.1667, 0.8333, 0.544], ["N", 0.0, 0.0, 0.544], ["N", 0.1667, 0.3333, 0.544], ["N", 0.3333, 0.6667, 0.544], ["N", 0.3333, 0.1667, 0.544], ["N", 0.5, 0.5, 0.544], ["N", 0.6667, 0.8333, 0.544], ["N", 0.5, 0.0, 0.544], ["N", 0.6667, 0.3333, 0.544], ["N", 0.8333, 0.6667, 0.544], ["N", 0.8333, 0.1667, 0.544], ["Ga", 0.0, 0.5, 0.5011], ["Ga", 0.1667, 0.8333, 0.5011], ["Ga", 0.0, 0.0, 0.5011], ["Ga", 0.1667, 0.3333, 0.5011], ["Ga", 0.3333, 0.6667, 0.5011], ["Ga", 0.3333, 0.1667, 0.5011], ["Ga", 0.5, 0.5, 0.5011], ["Ga", 0.6667, 0.8333, 0.5011], ["Ga", 0.5, 0.0, 0.5011], ["Ga", 0.6667, 0.3333, 0.5011], ["Ga", 0.8333, 0.6667, 0.5011], ["Ga", 0.8333, 0.1667, 0.5011], ["N", 0.1667, 0.6667, 0.4871], ["N", 0.3333, 1.0, 0.4871], ["N", 0.1667, 0.1667, 0.4871], ["N", 0.3333, 0.5, 0.4871], ["N", 0.5, 0.8333, 0.4871], ["N", 0.5, 0.3333, 0.4871], ["N", 0.6667, 0.6667, 0.4871], ["N", 0.8333, 1.0, 0.4871], ["N", 0.6667, 0.1667, 0.4871], ["N", 0.8333, 0.5, 0.4871], ["N", 0.0, 0.8333, 0.4871], ["N", 1.0, 0.3333, 0.4871], ["Ga", 0.1667, 0.6667, 0.4442], ["Ga", 0.3333, 1.0, 0.4442], ["Ga", 0.1667, 0.1667, 0.4442], ["Ga", 0.3333, 0.5, 0.4442], ["Ga", 0.5, 0.8333, 0.4442], ["Ga", 0.5, 0.3333, 0.4442], ["Ga", 0.6667, 0.6667, 0.4442], ["Ga", 0.8333, 1.0, 0.4442], ["Ga", 0.6667, 0.1667, 0.4442], ["Ga", 0.8333, 0.5, 0.4442], ["Ga", 0.0, 0.8333, 0.4442], ["Ga", 1.0, 0.3333, 0.4442], ["N", 0.0, 0.5, 0.4302], ["N", 0.1667, 0.8333, 0.4302], ["N", 0.0, 0.0, 0.4302], ["N", 0.1667, 0.3333, 0.4302], ["N", 0.3333, 0.6667, 0.4302], ["N", 0.3333, 0.1667, 0.4302], ["N", 0.5, 0.5, 0.4302], ["N", 0.6667, 0.8333, 0.4302], ["N", 0.5, 0.0, 0.4302], ["N", 0.6667, 0.3333, 0.4302], ["N", 0.8333, 0.6667, 0.4302], ["N", 0.8333, 0.1667, 0.4302], ["Ga", 0.0, 0.5, 0.3873], ["Ga", 0.1667, 0.8333, 0.3873], ["Ga", 0.0, 0.0, 0.3873], ["Ga", 0.1667, 0.3333, 0.3873], ["Ga", 0.3333, 0.6667, 0.3873], ["Ga", 0.3333, 0.1667, 0.3873], ["Ga", 0.5, 0.5, 0.3873], ["Ga", 0.6667, 0.8333, 0.3873], ["Ga", 0.5, 0.0, 0.3873], ["Ga", 0.6667, 0.3333, 0.3873], ["Ga", 0.8333, 0.6667, 0.3873], ["Ga", 0.8333, 0.1667, 0.3873], ["N", 0.1667, 0.6667, 0.3733], ["N", 0.3333, 1.0, 0.3733], ["N", 0.1667, 0.1667, 0.3733], ["N", 0.3333, 0.5, 0.3733], ["N", 0.5, 0.8333, 0.3733], ["N", 0.5, 0.3333, 0.3733], ["N", 0.6667, 0.6667, 0.3733], ["N", 0.8333, 1.0, 0.3733], ["N", 0.6667, 0.1667, 0.3733], ["N", 0.8333, 0.5, 0.3733], ["N", 0.0, 0.8333, 0.3733], ["N", 1.0, 0.3333, 0.3733], ["H", 0.3333, 1.0, 0.3509], ["H", 0.1667, 0.1667, 0.3509], ["H", 0.3333, 0.5, 0.3509], ["H", 0.5, 0.8333, 0.3509], ["H", 0.6667, 0.6667, 0.3509], ["H", 0.6667, 0.1667, 0.3509], ["H", 0.8333, 0.5, 0.3509], ["H", 0.0, 0.8333, 0.3509], ["H", 1.0, 0.3333, 0.3509], ["Ga", 0.9977, 0.4965, 0.0012], ["Ga", 0.1653, 0.8302, 0.0012], ["Ga", 0.997, 0.0045, 0.0002], ["Ga", 0.168, 0.3358, 0.0022], ["Ga", 0.3339, 0.6703, 0.0011], ["Ga", 0.3242, 0.1643, 0.9991], ["Ga", 0.509, 0.5029, 0.9979], ["Ga", 0.6665, 0.8351, 0.0008], ["Ga", 0.4953, 0.0003, 0.9987], ["Ga", 0.6641, 0.3305, 0.002], ["Ga", 0.8358, 0.6647, 0.0004], ["Ga", 0.821, 0.1619, 0.0002], ["N", 0.1633, 0.6628, 0.0153], ["N", 0.3293, 0.9999, 0.0136], ["N", 0.1629, 0.1673, 0.0152], ["N", 0.3408, 0.5039, 0.013], ["N", 0.5019, 0.8385, 0.0141], ["N", 0.4949, 0.3316, 0.0128], ["N", 0.6702, 0.6686, 0.0139], ["N", 0.8304, 0.0008, 0.0148], ["N", 0.6584, 0.1636, 0.0151], ["N", 0.8319, 0.4972, 0.0151], ["N", 0.999, 0.836, 0.0129], ["N", 0.9939, 0.3283, 0.0137], ["Ga", 0.1663, 0.6661, 0.0576], ["Ga", 0.3335, 0.0005, 0.0566], ["Ga", 0.1663, 0.1663, 0.0574], ["Ga", 0.3354, 0.5011, 0.0566], ["Ga", 0.5008, 0.835, 0.0569], ["Ga", 0.4987, 0.3332, 0.0564], ["Ga", 0.667, 0.6668, 0.0568], ["Ga", 0.8332, 0.0003, 0.0572], ["Ga", 0.6654, 0.1657, 0.0574], ["Ga", 0.8334, 0.4997, 0.0575], ["Ga", 0.9998, 0.834, 0.0566], ["Ga", 0.9987, 0.3323, 0.0569], ["N", 0.0, 0.5, 0.071], ["N", 0.1667, 0.8333, 0.071], ["N", 0.0, 0.0, 0.071], ["N", 0.1667, 0.3333, 0.071], ["N", 0.3333, 0.6667, 0.071], ["N", 0.3333, 0.1667, 0.071], ["N", 0.5, 0.5, 0.071], ["N", 0.6667, 0.8333, 0.071], ["N", 0.5, 0.0, 0.071], ["N", 0.6667, 0.3333, 0.071], ["N", 0.8333, 0.6667, 0.071], ["N", 0.8333, 0.1667, 0.071], ["Ga", 0.0, 0.5, 0.1139], ["Ga", 0.1667, 0.8333, 0.1139], ["Ga", 0.0, 0.0, 0.1139], ["Ga", 0.1667, 0.3333, 0.1139], ["Ga", 0.3333, 0.6667, 0.1139], ["Ga", 0.3333, 0.1667, 0.1139], ["Ga", 0.5, 0.5, 0.1139], ["Ga", 0.6667, 0.8333, 0.1139], ["Ga", 0.5, 0.0, 0.1139], ["Ga", 0.6667, 0.3333, 0.1139], ["Ga", 0.8333, 0.6667, 0.1139], ["Ga", 0.8333, 0.1667, 0.1139], ["N", 0.1667, 0.6667, 0.1279], ["N", 0.3333, 1.0, 0.1279], ["N", 0.1667, 0.1667, 0.1279], ["N", 0.3333, 0.5, 0.1279], ["N", 0.5, 0.8333, 0.1279], ["N", 0.5, 0.3333, 0.1279], ["N", 0.6667, 0.6667, 0.1279], ["N", 0.8333, 1.0, 0.1279], ["N", 0.6667, 0.1667, 0.1279], ["N", 0.8333, 0.5, 0.1279], ["N", 0.0, 0.8333, 0.1279], ["N", 1.0, 0.3333, 0.1279], ["Ga", 0.1667, 0.6667, 0.1708], ["Ga", 0.3333, 1.0, 0.1708], ["Ga", 0.1667, 0.1667, 0.1708], ["Ga", 0.3333, 0.5, 0.1708], ["Ga", 0.5, 0.8333, 0.1708], ["Ga", 0.5, 0.3333, 0.1708], ["Ga", 0.6667, 0.6667, 0.1708], ["Ga", 0.8333, 1.0, 0.1708], ["Ga", 0.6667, 0.1667, 0.1708], ["Ga", 0.8333, 0.5, 0.1708], ["Ga", 0.0, 0.8333, 0.1708], ["Ga", 1.0, 0.3333, 0.1708], ["N", 0.0, 0.5, 0.1848], ["N", 0.1667, 0.8333, 0.1848], ["N", 0.0, 0.0, 0.1848], ["N", 0.1667, 0.3333, 0.1848], ["N", 0.3333, 0.6667, 0.1848], ["N", 0.3333, 0.1667, 0.1848], ["N", 0.5, 0.5, 0.1848], ["N", 0.6667, 0.8333, 0.1848], ["N", 0.5, 0.0, 0.1848], ["N", 0.6667, 0.3333, 0.1848], ["N", 0.8333, 0.6667, 0.1848], ["N", 0.8333, 0.1667, 0.1848], ["Ga", 0.0, 0.5, 0.2277], ["Ga", 0.1667, 0.8333, 0.2277], ["Ga", 0.0, 0.0, 0.2277], ["Ga", 0.1667, 0.3333, 0.2277], ["Ga", 0.3333, 0.6667, 0.2277], ["Ga", 0.3333, 0.1667, 0.2277], ["Ga", 0.5, 0.5, 0.2277], ["Ga", 0.6667, 0.8333, 0.2277], ["Ga", 0.5, 0.0, 0.2277], ["Ga", 0.6667, 0.3333, 0.2277], ["Ga", 0.8333, 0.6667, 0.2277], ["Ga", 0.8333, 0.1667, 0.2277], ["N", 0.1667, 0.6667, 0.2417], ["N", 0.3333, 1.0, 0.2417], ["N", 0.1667, 0.1667, 0.2417], ["N", 0.3333, 0.5, 0.2417], ["N", 0.5, 0.8333, 0.2417], ["N", 0.5, 0.3333, 0.2417], ["N", 0.6667, 0.6667, 0.2417], ["N", 0.8333, 1.0, 0.2417], ["N", 0.6667, 0.1667, 0.2417], ["N", 0.8333, 0.5, 0.2417], ["N", 0.0, 0.8333, 0.2417], ["N", 1.0, 0.3333, 0.2417], ["H", 0.3333, 1.0, 0.2641], ["H", 0.1667, 0.1667, 0.2641], ["H", 0.3333, 0.5, 0.2641], ["H", 0.5, 0.8333, 0.2641], ["H", 0.6667, 0.6667, 0.2641], ["H", 0.6667, 0.1667, 0.2641], ["H", 0.8333, 0.5, 0.2641], ["H", 0.0, 0.8333, 0.2641], ["H", 1.0, 0.3333, 0.2641], ["O", 0.7724, 0.7312, 0.9142], ["Al", 0.0005, 0.8206, 0.6723], ["O", 0.501, 0.5875, 0.8217], ["O", 0.0569, 0.2914, 0.7041], ["O", 0.1118, 0.0448, 0.7269], ["O", 0.271, 0.1552, 0.9605], ["Al", 0.5249, 0.6837, 0.7878], ["Al", 0.1226, 0.1869, 0.9414], ["Al", 0.0869, 0.3666, 0.7392], ["O", 0.8474, 0.9884, 0.7423], ["Al", 0.9813, 0.9513, 0.7529], ["Al", 0.7322, 0.9524, 0.7729], ["Al", 0.397, 0.9664, 0.8451], ["O", 0.4612, 0.4672, 0.6536], ["O", 0.993, 0.8873, 0.8739], ["Al", 0.145, 0.4639, 0.878], ["Al", 0.7076, 0.4849, 0.943], ["Al", 0.8177, 0.0131, 0.9445], ["O", 0.2613, 0.4094, 0.869], ["Al", 0.289, 0.1504, 0.7218], ["Al", 0.1303, 0.6573, 0.7648], ["Al", 0.316, 0.3305, 0.7832], ["Al", 0.8482, 0.4064, 0.7289], ["O", 0.3667, 0.2658, 0.752], ["O", 0.4937, 0.3346, 0.8066], ["Pr", 0.8824, 0.0386, 0.6916], ["Al", 0.3207, 0.8776, 0.9378], ["O", 0.1751, 0.8779, 0.6536], ["O", 0.1132, 0.6869, 0.8013], ["O", 0.7555, 0.3688, 0.8584], ["O", 0.6913, 0.8417, 0.9601], ["O", 0.2179, 0.6145, 0.8558], ["O", 0.1897, 0.5576, 0.7445], ["O", 0.346, 0.7829, 0.7033], ["Pr", 0.454, 0.6697, 0.8654], ["O", 0.4848, 0.1536, 0.8527], ["O", 0.7491, 0.5913, 0.8156], ["Al", 0.8269, 0.289, 0.836], ["O", 0.9873, 0.962, 0.6567], ["Al", 0.3176, 0.1281, 0.9249], ["O", 0.7032, 0.2424, 0.8065], ["O", 0.2025, 0.2441, 0.8139], ["O", 0.9636, 0.3851, 0.8862], ["O", 0.5316, 0.4087, 0.8661], ["Al", 0.6832, 0.9551, 0.841], ["Al", 0.4275, 0.4329, 0.7295], ["O", 0.025, 0.6679, 0.907], ["Al", 0.8496, 0.1815, 0.894], ["Al", 0.3709, 0.6725, 0.7295], ["O", 0.8497, 0.7943, 0.7057], ["Pr", 0.6911, 0.5053, 0.7685], ["O", 0.8558, 0.1265, 0.7914], ["Al", 0.8369, 0.4842, 0.6724], ["O", 0.6706, 0.3261, 0.9614], ["O", 0.0112, 0.4976, 0.9592], ["Al", 0.6353, 0.692, 0.9368], ["O", 0.1715, 0.3904, 0.6539], ["O", 0.3347, 0.0309, 0.7044], ["O", 0.1617, 0.8018, 0.9609], ["O", 0.6036, 0.5518, 0.725], ["O", 0.8045, 0.1324, 0.8542], ["Al", 0.0812, 0.5817, 0.8319], ["Al", 0.7596, 0.2089, 0.7713], ["O", 0.2633, 0.8432, 0.7546], ["O", 0.5094, 0.9034, 0.8524], ["O", 0.4876, 0.6416, 0.9163], ["O", 0.7001, 0.1844, 0.906], ["O", 0.385, 0.1715, 0.651], ["Al", 0.07, 0.3986, 0.9394], ["O", 0.9863, 0.2299, 0.9241], ["O", 0.5871, 0.535, 0.9585], ["O", 0.1685, 0.345, 0.962], ["Al", 0.334, 0.5018, 0.6703], ["Al", 0.8905, 0.5083, 0.8826], ["O", 0.6718, 0.7572, 0.7633], ["Pr", 0.2864, 0.2311, 0.8599], ["O", 0.3458, 0.515, 0.7094], ["Al", 0.5302, 0.1968, 0.8146], ["O", 0.6349, 0.8719, 0.8058], ["Al", 0.2487, 0.855, 0.7165], ["O", 0.8928, 0.187, 0.6536], ["Al", 0.4409, 0.9166, 0.7738], ["Al", 0.9252, 0.6935, 0.7258], ["O", 0.8812, 0.6593, 0.6548], ["Al", 0.5839, 0.4899, 0.8317], ["Al", 0.682, 0.7353, 0.7239], ["O", 0.7563, 0.1196, 0.9614], ["O", 0.4284, 0.5038, 0.7685], ["Al", 0.8324, 0.8619, 0.888], ["O", 0.6627, 0.3775, 0.6558], ["O", 0.3944, 0.3037, 0.7], ["O", 0.4683, 0.0208, 0.9574], ["O", 0.8116, 0.5319, 0.7083], ["O", 0.423, 0.7467, 0.7681], ["O", 0.6956, 0.3152, 0.7518], ["O", 0.0764, 0.781, 0.7041], ["Al", 0.6183, 0.1702, 0.9392], ["O", 0.8565, 0.3483, 0.6935], ["O", 0.9953, 0.4028, 0.8247], ["Al", 0.0176, 0.6551, 0.9447], ["O", 0.7443, 0.4564, 0.9075], ["O", 0.9621, 0.5748, 0.7489], ["O", 0.2409, 0.9522, 0.9141], ["O", 0.4938, 0.2164, 0.9153], ["O", 0.978, 0.6314, 0.8535], ["O", 0.1958, 0.5163, 0.9156], ["Al", 0.998, 0.3476, 0.6727], ["Al", 0.0375, 0.1742, 0.7936], ["O", 0.3458, 0.7122, 0.9629], ["O", 0.7187, 0.8342, 0.8586], ["Al", 0.4966, 0.8243, 0.676], ["O", 0.6635, 0.8825, 0.6576], ["O", 0.9269, 0.7735, 0.7598], ["O", 0.4254, 0.0121, 0.8046], ["O", 0.559, 0.7786, 0.7101], ["O", 0.8162, 0.0008, 0.906], ["O", 0.1457, 0.2933, 0.7657], ["O", 0.9801, 0.0408, 0.9604], ["O", 0.3826, 0.6677, 0.6548], ["O", 0.0107, 0.002, 0.7904], ["O", 0.9158, 0.315, 0.7504], ["Pr", 0.971, 0.7956, 0.8199], ["Al", 0.1149, 0.8332, 0.8854], ["O", 0.8597, 0.6265, 0.9609], ["Al", 0.3412, 0.0086, 0.6659], ["O", 0.62, 0.0283, 0.7619], ["Al", 0.4924, 0.337, 0.6678], ["Al", 0.3504, 0.6596, 0.928], ["O", 0.4655, 0.9602, 0.6564], ["O", 0.9854, 0.4873, 0.6531], ["Al", 0.6091, 0.3031, 0.8831], ["O", 0.2083, 0.1836, 0.9092], ["O", 0.3635, 0.8015, 0.9097], ["O", 0.2225, 0.8974, 0.8536]]}, "structure_after_r2scan": {"lattice_angstrom": [[9.567, 5.524, 0.0], [-9.567, 5.524, 0.0], [0.0, 0.0, 45.622]], "sites_fractional": [["Ga", 0.0038, 0.5019, 0.6132], ["Ga", 0.1688, 0.8366, 0.614], ["Ga", 0.0012, 0.9976, 0.6163], ["Ga", 0.1677, 0.3399, 0.6148], ["Ga", 0.3414, 0.6696, 0.6152], ["Ga", 0.3385, 0.1689, 0.6118], ["Ga", 0.5013, 0.5031, 0.6134], ["Ga", 0.6717, 0.8426, 0.6189], ["Ga", 0.5038, 0.9971, 0.6157], ["Ga", 0.6693, 0.3373, 0.6144], ["Ga", 0.8399, 0.6665, 0.6153], ["Ga", 0.8424, 0.1695, 0.6153], ["N", 0.1737, 0.671, 0.6019], ["N", 0.3389, 0.001, 0.6001], ["N", 0.1685, 0.1693, 0.6027], ["N", 0.3362, 0.5028, 0.5998], ["N", 0.5054, 0.8351, 0.6008], ["N", 0.5043, 0.3378, 0.5996], ["N", 0.672, 0.6723, 0.6036], ["N", 0.8375, 0.0006, 0.6013], ["N", 0.6701, 0.168, 0.6031], ["N", 0.8351, 0.5001, 0.5998], ["N", 0.0025, 0.8342, 0.6001], ["N", 0.0036, 0.3364, 0.5992], ["Ga", 0.1682, 0.6674, 0.5585], ["Ga", 0.3344, 0.9994, 0.5577], ["Ga", 0.1656, 0.1668, 0.5587], ["Ga", 0.3332, 0.5004, 0.5577], ["Ga", 0.5012, 0.8336, 0.5584], ["Ga", 0.5011, 0.3345, 0.5573], ["Ga", 0.6681, 0.6689, 0.5593], ["Ga", 0.8334, 0.9993, 0.5588], ["Ga", 0.6672, 0.1666, 0.559], ["Ga", 0.8334, 0.5003, 0.5577], ["Ga", 0.0001, 0.8336, 0.558], ["Ga", 0.0003, 0.3334, 0.5575], ["N", 0.0, 0.5, 0.544], ["N", 0.1667, 0.8333, 0.544], ["N", 0.0, 0.0, 0.544], ["N", 0.1667, 0.3333, 0.544], ["N", 0.3333, 0.6667, 0.544], ["N", 0.3333, 0.1667, 0.544], ["N", 0.5, 0.5, 0.544], ["N", 0.6667, 0.8333, 0.544], ["N", 0.5, 0.0, 0.544], ["N", 0.6667, 0.3333, 0.544], ["N", 0.8333, 0.6667, 0.544], ["N", 0.8333, 0.1667, 0.544], ["Ga", 0.0, 0.5, 0.5011], ["Ga", 0.1667, 0.8333, 0.5011], ["Ga", 0.0, 0.0, 0.5011], ["Ga", 0.1667, 0.3333, 0.5011], ["Ga", 0.3333, 0.6667, 0.5011], ["Ga", 0.3333, 0.1667, 0.5011], ["Ga", 0.5, 0.5, 0.5011], ["Ga", 0.6667, 0.8333, 0.5011], ["Ga", 0.5, 0.0, 0.5011], ["Ga", 0.6667, 0.3333, 0.5011], ["Ga", 0.8333, 0.6667, 0.5011], ["Ga", 0.8333, 0.1667, 0.5011], ["N", 0.1667, 0.6667, 0.4871], ["N", 0.3333, 1.0, 0.4871], ["N", 0.1667, 0.1667, 0.4871], ["N", 0.3333, 0.5, 0.4871], ["N", 0.5, 0.8333, 0.4871], ["N", 0.5, 0.3333, 0.4871], ["N", 0.6667, 0.6667, 0.4871], ["N", 0.8333, 1.0, 0.4871], ["N", 0.6667, 0.1667, 0.4871], ["N", 0.8333, 0.5, 0.4871], ["N", 0.0, 0.8333, 0.4871], ["N", 1.0, 0.3333, 0.4871], ["Ga", 0.1667, 0.6667, 0.4442], ["Ga", 0.3333, 1.0, 0.4442], ["Ga", 0.1667, 0.1667, 0.4442], ["Ga", 0.3333, 0.5, 0.4442], ["Ga", 0.5, 0.8333, 0.4442], ["Ga", 0.5, 0.3333, 0.4442], ["Ga", 0.6667, 0.6667, 0.4442], ["Ga", 0.8333, 1.0, 0.4442], ["Ga", 0.6667, 0.1667, 0.4442], ["Ga", 0.8333, 0.5, 0.4442], ["Ga", 0.0, 0.8333, 0.4442], ["Ga", 1.0, 0.3333, 0.4442], ["N", 0.0, 0.5, 0.4302], ["N", 0.1667, 0.8333, 0.4302], ["N", 0.0, 0.0, 0.4302], ["N", 0.1667, 0.3333, 0.4302], ["N", 0.3333, 0.6667, 0.4302], ["N", 0.3333, 0.1667, 0.4302], ["N", 0.5, 0.5, 0.4302], ["N", 0.6667, 0.8333, 0.4302], ["N", 0.5, 0.0, 0.4302], ["N", 0.6667, 0.3333, 0.4302], ["N", 0.8333, 0.6667, 0.4302], ["N", 0.8333, 0.1667, 0.4302], ["Ga", 0.0, 0.5, 0.3873], ["Ga", 0.1667, 0.8333, 0.3873], ["Ga", 0.0, 0.0, 0.3873], ["Ga", 0.1667, 0.3333, 0.3873], ["Ga", 0.3333, 0.6667, 0.3873], ["Ga", 0.3333, 0.1667, 0.3873], ["Ga", 0.5, 0.5, 0.3873], ["Ga", 0.6667, 0.8333, 0.3873], ["Ga", 0.5, 0.0, 0.3873], ["Ga", 0.6667, 0.3333, 0.3873], ["Ga", 0.8333, 0.6667, 0.3873], ["Ga", 0.8333, 0.1667, 0.3873], ["N", 0.1667, 0.6667, 0.3733], ["N", 0.3333, 1.0, 0.3733], ["N", 0.1667, 0.1667, 0.3733], ["N", 0.3333, 0.5, 0.3733], ["N", 0.5, 0.8333, 0.3733], ["N", 0.5, 0.3333, 0.3733], ["N", 0.6667, 0.6667, 0.3733], ["N", 0.8333, 1.0, 0.3733], ["N", 0.6667, 0.1667, 0.3733], ["N", 0.8333, 0.5, 0.3733], ["N", 0.0, 0.8333, 0.3733], ["N", 1.0, 0.3333, 0.3733], ["H", 0.3333, 1.0, 0.3509], ["H", 0.1667, 0.1667, 0.3509], ["H", 0.3333, 0.5, 0.3509], ["H", 0.5, 0.8333, 0.3509], ["H", 0.6667, 0.6667, 0.3509], ["H", 0.6667, 0.1667, 0.3509], ["H", 0.8333, 0.5, 0.3509], ["H", 0.0, 0.8333, 0.3509], ["H", 1.0, 0.3333, 0.3509], ["Ga", 0.996, 0.4946, 0.0013], ["Ga", 0.1646, 0.8285, 0.0007], ["Ga", 0.9952, 0.0027, 0.9997], ["Ga", 0.1663, 0.3335, 0.002], ["Ga", 0.3321, 0.6668, 0.0019], ["Ga", 0.3223, 0.1623, 0.9985], ["Ga", 0.5067, 0.5006, 0.9979], ["Ga", 0.664, 0.8324, 0.0006], ["Ga", 0.4939, 0.9983, 0.998], ["Ga", 0.6624, 0.3285, 0.0014], ["Ga", 0.8339, 0.6627, 0.0001], ["Ga", 0.8193, 0.1596, 0.9999], ["N", 0.1616, 0.6613, 0.0154], ["N", 0.3284, 0.9983, 0.0132], ["N", 0.1613, 0.165, 0.015], ["N", 0.3388, 0.5004, 0.0134], ["N", 0.5003, 0.8373, 0.0142], ["N", 0.4934, 0.3294, 0.0127], ["N", 0.6687, 0.6666, 0.0138], ["N", 0.8288, 0.9985, 0.0147], ["N", 0.6567, 0.1619, 0.0149], ["N", 0.8301, 0.4954, 0.015], ["N", 0.9982, 0.8344, 0.0126], ["N", 0.9926, 0.3266, 0.0137], ["Ga", 0.1659, 0.666, 0.0575], ["Ga", 0.3334, 0.0003, 0.0563], ["Ga", 0.1661, 0.166, 0.0571], ["Ga", 0.3351, 0.5003, 0.0566], ["Ga", 0.5009, 0.8353, 0.0568], ["Ga", 0.4984, 0.3328, 0.0562], ["Ga", 0.6669, 0.6667, 0.0567], ["Ga", 0.833, 0.0, 0.0569], ["Ga", 0.665, 0.1655, 0.0571], ["Ga", 0.833, 0.4994, 0.0574], ["Ga", 0.9998, 0.8339, 0.0563], ["Ga", 0.9984, 0.332, 0.0568], ["N", 0.0, 0.5, 0.071], ["N", 0.1667, 0.8333, 0.071], ["N", 0.0, 0.0, 0.071], ["N", 0.1667, 0.3333, 0.071], ["N", 0.3333, 0.6667, 0.071], ["N", 0.3333, 0.1667, 0.071], ["N", 0.5, 0.5, 0.071], ["N", 0.6667, 0.8333, 0.071], ["N", 0.5, 0.0, 0.071], ["N", 0.6667, 0.3333, 0.071], ["N", 0.8333, 0.6667, 0.071], ["N", 0.8333, 0.1667, 0.071], ["Ga", 0.0, 0.5, 0.1139], ["Ga", 0.1667, 0.8333, 0.1139], ["Ga", 0.0, 0.0, 0.1139], ["Ga", 0.1667, 0.3333, 0.1139], ["Ga", 0.3333, 0.6667, 0.1139], ["Ga", 0.3333, 0.1667, 0.1139], ["Ga", 0.5, 0.5, 0.1139], ["Ga", 0.6667, 0.8333, 0.1139], ["Ga", 0.5, 0.0, 0.1139], ["Ga", 0.6667, 0.3333, 0.1139], ["Ga", 0.8333, 0.6667, 0.1139], ["Ga", 0.8333, 0.1667, 0.1139], ["N", 0.1667, 0.6667, 0.1279], ["N", 0.3333, 1.0, 0.1279], ["N", 0.1667, 0.1667, 0.1279], ["N", 0.3333, 0.5, 0.1279], ["N", 0.5, 0.8333, 0.1279], ["N", 0.5, 0.3333, 0.1279], ["N", 0.6667, 0.6667, 0.1279], ["N", 0.8333, 1.0, 0.1279], ["N", 0.6667, 0.1667, 0.1279], ["N", 0.8333, 0.5, 0.1279], ["N", 0.0, 0.8333, 0.1279], ["N", 1.0, 0.3333, 0.1279], ["Ga", 0.1667, 0.6667, 0.1708], ["Ga", 0.3333, 1.0, 0.1708], ["Ga", 0.1667, 0.1667, 0.1708], ["Ga", 0.3333, 0.5, 0.1708], ["Ga", 0.5, 0.8333, 0.1708], ["Ga", 0.5, 0.3333, 0.1708], ["Ga", 0.6667, 0.6667, 0.1708], ["Ga", 0.8333, 1.0, 0.1708], ["Ga", 0.6667, 0.1667, 0.1708], ["Ga", 0.8333, 0.5, 0.1708], ["Ga", 0.0, 0.8333, 0.1708], ["Ga", 1.0, 0.3333, 0.1708], ["N", 0.0, 0.5, 0.1848], ["N", 0.1667, 0.8333, 0.1848], ["N", 0.0, 0.0, 0.1848], ["N", 0.1667, 0.3333, 0.1848], ["N", 0.3333, 0.6667, 0.1848], ["N", 0.3333, 0.1667, 0.1848], ["N", 0.5, 0.5, 0.1848], ["N", 0.6667, 0.8333, 0.1848], ["N", 0.5, 0.0, 0.1848], ["N", 0.6667, 0.3333, 0.1848], ["N", 0.8333, 0.6667, 0.1848], ["N", 0.8333, 0.1667, 0.1848], ["Ga", 0.0, 0.5, 0.2277], ["Ga", 0.1667, 0.8333, 0.2277], ["Ga", 0.0, 0.0, 0.2277], ["Ga", 0.1667, 0.3333, 0.2277], ["Ga", 0.3333, 0.6667, 0.2277], ["Ga", 0.3333, 0.1667, 0.2277], ["Ga", 0.5, 0.5, 0.2277], ["Ga", 0.6667, 0.8333, 0.2277], ["Ga", 0.5, 0.0, 0.2277], ["Ga", 0.6667, 0.3333, 0.2277], ["Ga", 0.8333, 0.6667, 0.2277], ["Ga", 0.8333, 0.1667, 0.2277], ["N", 0.1667, 0.6667, 0.2417], ["N", 0.3333, 1.0, 0.2417], ["N", 0.1667, 0.1667, 0.2417], ["N", 0.3333, 0.5, 0.2417], ["N", 0.5, 0.8333, 0.2417], ["N", 0.5, 0.3333, 0.2417], ["N", 0.6667, 0.6667, 0.2417], ["N", 0.8333, 1.0, 0.2417], ["N", 0.6667, 0.1667, 0.2417], ["N", 0.8333, 0.5, 0.2417], ["N", 0.0, 0.8333, 0.2417], ["N", 1.0, 0.3333, 0.2417], ["H", 0.3333, 1.0, 0.2641], ["H", 0.1667, 0.1667, 0.2641], ["H", 0.3333, 0.5, 0.2641], ["H", 0.5, 0.8333, 0.2641], ["H", 0.6667, 0.6667, 0.2641], ["H", 0.6667, 0.1667, 0.2641], ["H", 0.8333, 0.5, 0.2641], ["H", 0.0, 0.8333, 0.2641], ["H", 1.0, 0.3333, 0.2641], ["O", 0.7629, 0.7241, 0.914], ["Al", 0.9973, 0.8179, 0.673], ["O", 0.4949, 0.5847, 0.8225], ["O", 0.0565, 0.2873, 0.7039], ["O", 0.1075, 0.046, 0.7259], ["O", 0.2663, 0.1506, 0.9599], ["Al", 0.5174, 0.68, 0.7889], ["Al", 0.1158, 0.1825, 0.9405], ["Al", 0.0834, 0.3643, 0.7389], ["O", 0.83, 0.964, 0.7405], ["Al", 0.9775, 0.9466, 0.752], ["Al", 0.7254, 0.9469, 0.7736], ["Al", 0.3871, 0.9654, 0.8447], ["O", 0.4612, 0.4634, 0.6536], ["O", 0.978, 0.8761, 0.8725], ["Al", 0.1397, 0.4628, 0.8784], ["Al", 0.7033, 0.4839, 0.9425], ["Al", 0.8109, 0.0073, 0.9445], ["O", 0.2585, 0.4123, 0.8696], ["Al", 0.2879, 0.1509, 0.722], ["Al", 0.1256, 0.6529, 0.7645], ["Al", 0.3105, 0.3305, 0.7828], ["Al", 0.8424, 0.4016, 0.7287], ["O", 0.3631, 0.2649, 0.7523], ["O", 0.5013, 0.3395, 0.8065], ["Pr", 0.8882, 0.0373, 0.6909], ["Al", 0.315, 0.8771, 0.9363], ["O", 0.176, 0.8781, 0.6539], ["O", 0.1062, 0.6831, 0.801], ["O", 0.7492, 0.3661, 0.8577], ["O", 0.6845, 0.8365, 0.9598], ["O", 0.2107, 0.6115, 0.8555], ["O", 0.1858, 0.5553, 0.7435], ["O", 0.347, 0.7822, 0.7034], ["Pr", 0.4458, 0.6676, 0.8656], ["O", 0.4775, 0.1525, 0.8524], ["O", 0.7497, 0.5982, 0.8167], ["Al", 0.8225, 0.2854, 0.8361], ["O", 0.9892, 0.9608, 0.6562], ["Al", 0.3097, 0.1223, 0.9242], ["O", 0.6989, 0.2329, 0.8067], ["O", 0.1998, 0.2407, 0.8137], ["O", 0.9569, 0.3811, 0.8851], ["O", 0.5286, 0.4077, 0.8661], ["Al", 0.6706, 0.9518, 0.8419], ["Al", 0.4351, 0.4373, 0.7301], ["O", 0.0176, 0.6635, 0.9069], ["Al", 0.8446, 0.1774, 0.894], ["Al", 0.3722, 0.671, 0.7297], ["O", 0.8545, 0.794, 0.7037], ["Pr", 0.696, 0.5094, 0.7697], ["O", 0.8539, 0.1201, 0.7897], ["Al", 0.8382, 0.4815, 0.6721], ["O", 0.6642, 0.3235, 0.9608], ["O", 0.0051, 0.4932, 0.9595], ["Al", 0.626, 0.6866, 0.9364], ["O", 0.1738, 0.3912, 0.654], ["O", 0.3311, 0.0285, 0.7048], ["O", 0.1605, 0.7965, 0.9604], ["O", 0.6117, 0.5624, 0.7271], ["O", 0.7993, 0.1283, 0.8543], ["Al", 0.0749, 0.5773, 0.8315], ["Al", 0.7554, 0.2052, 0.7709], ["O", 0.2593, 0.8401, 0.7548], ["O", 0.4972, 0.9013, 0.8529], ["O", 0.4789, 0.6332, 0.9156], ["O", 0.695, 0.18, 0.9058], ["O", 0.3863, 0.1707, 0.6514], ["Al", 0.0651, 0.3949, 0.9397], ["O", 0.9835, 0.2288, 0.9234], ["O", 0.5812, 0.5312, 0.9584], ["O", 0.1627, 0.3391, 0.9618], ["Al", 0.3366, 0.5012, 0.6707], ["Al", 0.8843, 0.504, 0.8823], ["O", 0.6676, 0.7554, 0.7662], ["Pr", 0.2878, 0.2361, 0.8598], ["O", 0.3494, 0.5144, 0.7095], ["Al", 0.5287, 0.1964, 0.8145], ["O", 0.6238, 0.8735, 0.8066], ["Al", 0.2479, 0.852, 0.7168], ["O", 0.8962, 0.1857, 0.6532], ["Al", 0.4381, 0.914, 0.7742], ["Al", 0.9213, 0.6877, 0.7249], ["O", 0.8848, 0.6573, 0.6542], ["Al", 0.5838, 0.4921, 0.832], ["Al", 0.6929, 0.7502, 0.7265], ["O", 0.7536, 0.116, 0.9614], ["O", 0.4253, 0.5031, 0.7687], ["Al", 0.821, 0.8545, 0.8878], ["O", 0.6645, 0.3759, 0.6551], ["O", 0.4038, 0.3054, 0.7009], ["O", 0.4632, 0.0169, 0.9567], ["O", 0.8084, 0.5273, 0.7074], ["O", 0.4177, 0.7434, 0.7683], ["O", 0.6922, 0.3128, 0.7521], ["O", 0.0761, 0.7754, 0.7041], ["Al", 0.61, 0.1683, 0.9381], ["O", 0.8568, 0.3459, 0.6933], ["O", 0.9879, 0.3996, 0.8234], ["Al", 0.0132, 0.651, 0.9446], ["O", 0.7383, 0.4514, 0.9072], ["O", 0.9556, 0.57, 0.749], ["O", 0.2322, 0.9464, 0.9129], ["O", 0.4865, 0.2107, 0.9145], ["O", 0.9762, 0.6299, 0.8539], ["O", 0.1871, 0.5147, 0.9159], ["Al", 0.9983, 0.345, 0.6727], ["Al", 0.0348, 0.1703, 0.7932], ["O", 0.3445, 0.6981, 0.9637], ["O", 0.7028, 0.829, 0.8596], ["Al", 0.4993, 0.8238, 0.6768], ["O", 0.6663, 0.8841, 0.6579], ["O", 0.9163, 0.7672, 0.7584], ["O", 0.4204, 0.0116, 0.8043], ["O", 0.5605, 0.7782, 0.7109], ["O", 0.8122, 0.9969, 0.9061], ["O", 0.1415, 0.2919, 0.7656], ["O", 0.9751, 0.0367, 0.96], ["O", 0.3867, 0.6675, 0.655], ["O", 0.0088, 0.9988, 0.7891], ["O", 0.9115, 0.31, 0.7496], ["Pr", 0.9716, 0.7955, 0.8198], ["Al", 0.1018, 0.824, 0.884], ["O", 0.8558, 0.624, 0.9608], ["Al", 0.342, 0.0074, 0.6665], ["O", 0.6156, 0.0246, 0.7615], ["Al", 0.496, 0.3362, 0.6682], ["Al", 0.3445, 0.6536, 0.9284], ["O", 0.4667, 0.9598, 0.6566], ["O", 0.9848, 0.4829, 0.6527], ["Al", 0.6034, 0.3006, 0.8826], ["O", 0.1999, 0.1757, 0.9083], ["O", 0.3596, 0.7961, 0.91], ["O", 0.2117, 0.8979, 0.8525]]}, "definitions": "The barrier for holes is the channel's valence edge less the insulator's, and that for electrons is the insulator's conduction edge less the channel's. By our own rule, the glass's valence edge passes over one filled level for every 20 anions, which in oxides usually puts it 0.2 to 0.7 eV under the highest, and with nitrogen can put it further. Its conduction edge passes over up to as many empty levels that are spread over fewer than ten atoms.", "run_times": ["r²SCAN and HSE06 on the channel's crystal in our DFT code (4 atoms): 11 s on 16 vCPUs (Intel Xeon).", "melt, quench and vibrations of the glass with PET-MAD, 6 runs (120 atoms): 2,309 to 3,077 s each on 4 vCPUs (AMD EPYC).", "r²SCAN relaxation of the glass in our DFT code, 6 runs (120 atoms): 86 to 641 s each on 16 vCPUs (AMD EPYC, Intel Xeon).", "levels of the glass in our DFT code, once with HSE06 and twice with dielectric-dependent PBE0, 6 runs (120 atoms): 146 to 392 s each on 16 vCPUs (AMD EPYC, Intel Xeon).", "melt and quench of the insulator on the channel with PET-MAD, 10 runs (302 atoms): 837 to 2,326 s each on 16 vCPUs (AMD EPYC, Intel Xeon).", "r²SCAN relaxation of the stack in our DFT code, 10 runs (392 atoms): 402 to 1,560 s each on 16 vCPUs (AMD EPYC, Intel Xeon)."]}